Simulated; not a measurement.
{"formula": "Sn2GeBr6", "space_group": "P-3m1", "property": "band gap", "method": {"name": "HSE06, without phonons or spin–orbit coupling, but for the values that name the coupling", "program": "dft", "known_error": "In our tests on 31 oxides and halides of Zn, Cd, Ga, In, Ge, Sn or Sb, HSE06's gap was nearly always narrower than the measured one, by 0.55 eV on average."}, "notes": ["The change that spin–orbit coupling makes to the gap is from HSE06 made self-consistent with it."], "values": {"band_gap_eV": 2.44, "gap_type": "direct", "valence_top_at": "A", "conduction_bottom_at": "A", "least_direct_gap_eV": 2.44, "band_gap_with_spin_orbit_eV": 2.4, "least_direct_gap_with_spin_orbit_eV": 2.4}, "structure": {"cell": {"a": 4.184, "c": 19.142}, "sites": [["Sn", "2d", "1/3", "2/3", 0.3293], ["Ge", "1a", 0, 0, 0], ["Br", "2c", 0, 0, 0.2383], ["Br", "2d", "1/3", "2/3", 0.079], ["Br", "2d", "1/3", "2/3", 0.5797]], "relaxed_in": "r²SCAN+rVV10", "starting_structure": "a calculated one from the Open Quantum Materials Database"}, "ground_state": {"method": "r²SCAN+rVV10", "program": "dft", "energy_above_hull_meV_per_atom": 51, "band_gap_eV": 1.92, "band_gap_with_spin_orbit_eV": 1.89, "magnetic_order": "none"}, "run_times": {"this_property": ["HSE06 single point with band energies, 2 runs (9 atoms): 8 s (16 k-points, bands at 1 k-point) and 33 s (36 k-points, bands at 4 k-points) on 16 vCPUs.", "HSE06+SOC single point with band energies (9 atoms, 16 k-points, bands at 1 k-point): 36 s on 16 vCPUs (AMD EPYC).", "Together these used 21 vCPU-minutes."]}}